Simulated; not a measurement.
{"formula": "PbPdIO6", "space_group": "C2", "property": "band gap", "method": {"name": "HSE06, without phonons or spin–orbit coupling", "program": "dft", "known_error": "In our one test on a magnet of a 4d or 5d metal HSE06's gap was about 2 eV wider than the measured one, and in 44 magnetic insulators of 3d metals it missed by 0.7 eV on average."}, "notes": ["Whether the gap is direct is judged in the zone of the magnetic cell, which is twice as large as the crystal's primitive cell and folds its bands.", "Spin–orbit coupling, which is left out, may narrow this gap.", "In our tests on 186 insulators with lead, it took 0.3 eV off the gap in the median, and up to 1.4.", "The remaining notes are on the crystal's structure and ground state.", "r²SCAN can choose the wrong magnetic order, or give one to a crystal that really has none."], "values": {"band_gap_eV": 2.01, "gap_type": "indirect", "least_direct_gap_eV": 2.17, "band_gap_with_spin_orbit_eV": null, "sizes_of_the_largest_moments_within_atomic_spheres_μB": {"Pd": 0.57, "O": 0.12}}, "structure": {"cell": {"a": 5.407, "b": 9.047, "c": 5.339, "beta": 91.32}, "sites": [["Pb", "2a", 0, 0, 0], ["Pd", "2b", 0, 0.6672, 0.5], ["I", "2b", 0, 0.3328, 0.5], ["O", "4c", 0.1262, 0.4941, 0.7009], ["O", "4c", 0.1543, 0.198, 0.7168], ["O", "4c", 0.2037, 0.8248, 0.6902]], "relaxed_in": "r²SCAN", "starting_structure": "a calculated one from the Alexandria database"}, "ground_state": {"method": "r²SCAN", "program": "dft", "energy_above_hull_meV_per_atom": 32, "band_gap_eV": 0.74, "band_gap_with_spin_orbit_eV": 0.68, "magnetic_order": "antiferromagnetic"}, "notes_on_the_results": {"notes": ["HSE06 with spin–orbit coupling isn't set up here for magnets. The change that the coupling makes in r²SCAN would leave a gap of 1.95 eV, but what it does to this partly filled shell there needn't hold in HSE06."]}, "run_times": {"this_property": ["HSE06 single point with band energies (18 atoms, 32 k-points, bands at 5 k-points, spin-polarised): 1.8 min on 16 vCPUs (Intel Xeon)."]}}